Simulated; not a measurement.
{"formula": "Bi2SnS4", "space_group": "R-3m", "property": "electric field gradients and quadrupole couplings", "method": {"name": "r²SCAN+rVV10", "program": "dft", "known_error": "In our tests on 74 crystals, 83 quadrupole couplings of various elements lay typically 10% from the measured ones, and within 25% four times in five, though small ones can be far off."}, "notes": ["The gradients are for atoms at rest. Vzz is the tensor's principal value of largest size. A coupling is the size of eQVzz/h, for the isotope's tabulated quadrupole moment Q (Stone, IAEA, INDC(NDS)-0833, 2021, and for Bi arXiv:2503.19488). A site's number counts its element's sites in the structure's order. The gradients are calculated with harder PAW data than usual, which can change the gradients at elements other than Bi by about a tenth.", "Spin–orbit coupling is left out, which can move the gradients at and beside Bi and Sn. In our tests it moved some heavy elements' by next to nothing, and Bi's in Bi₂Se₃ by over half.", "The remaining notes are on the crystal's structure and ground state.", "The ground state's two gaps alone don't show whether spin–orbit coupling has inverted the bands.", "Without spin–orbit coupling, the gap in r²SCAN+rVV10 of a compound of Pb, Bi or Po can be far wider than the real one, as it is in PbTe and Bi₂Te₃.", "With spin–orbit coupling a gap in r²SCAN+rVV10 is usually too narrow, unless the bands are inverted, so it needn't be nearer the real one than the gap without."], "caution": "The crystal's structure or ground state is in some doubt; see the notes after the results.", "structure": {"cell": {"a": 4.036, "c": 38.141}, "sites": [["Bi", "6c", 0, 0, 0.4269], ["Sn", "3a", 0, 0, 0], ["S", "6c", 0, 0, 0.1305], ["S", "6c", 0, 0, 0.2891]], "relaxed_in": "r²SCAN+rVV10", "starting_structure": "a calculated one, made by putting other elements into a structure from the Materials Project or the Crystallography Open Database and relaxing it with the learned potential PET-OMat"}, "values": {"sites": {"Bi": {"Vzz_1e21_V_per_m2": 1.21, "asymmetry": 0.0, "Vzz_axis": "along c", "isotope": "209Bi", "quadrupole_coupling_size_MHz": 12.3, "highest_NQR_line_MHz": 2.06}, "Sn": {"Vzz_1e21_V_per_m2": -0.136, "asymmetry": 0.0}, "S1": {"Vzz_1e21_V_per_m2": -3.52, "asymmetry": 0.0, "isotope": "33S", "quadrupole_coupling_size_MHz": 5.91, "highest_NQR_line_MHz": 2.95}, "S2": {"Vzz_1e21_V_per_m2": 2.19, "asymmetry": 0.0, "isotope": "33S", "quadrupole_coupling_size_MHz": 3.67, "highest_NQR_line_MHz": 1.84}}}, "ground_state": {"method": "r²SCAN+rVV10", "program": "dft", "energy_above_hull_meV_per_atom": 48, "magnetic_order": "none"}, "notes_on_the_results": {"notes": ["By Löwdin's projections, Bi's p orbital along the axis of Vzz holds 0.73 electrons, and the two across it 0.74 each on average. These counts move charge from anions to cations, so they compare only between sites with like neighbours, and to about 0.03 electron. In our tests an imbalance of under 0.2 electron followed the gradient poorly.", "The remaining notes are on the crystal's structure and ground state.", "Another structure of this formula, one built by analogy with a form of PbBi₂S₄, in space group Pnma, lies 27 meV per atom below the crystal."]}, "run_times": {"this_property": ["r²SCAN+rVV10 single point with electric field gradients (7 atoms, 256 k-points, 800 eV cutoff): 22 s on 4 vCPUs (AMD EPYC).", "r²SCAN+rVV10 single point (7 atoms, 256 k-points): 14 s on 4 vCPUs (AMD EPYC).", "Together these used 2.4 vCPU-minutes."]}}